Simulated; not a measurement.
{"material": "amorphous Si₈₅Ge₉Al₆ oxide", "family": "silicate glasses and oxynitrides", "design": {"base": "Si", "second": "Ge", "second_percent": 9, "third": "Al", "third_percent": 6, "fourth": null, "fourth_percent": 0, "nitrogen": 0}, "nominal_atomic_percent": {"Al": 2.02, "Ge": 3.03, "O": 66.33, "Si": 28.62}, "method": "One cell of this glass, which learned potentials quenched from the melt and DFT then relaxed. One cell's values scatter about the glass's. Springs kept the hot anions from pairing. So fast a quench leaves more disorder than a real glass has, and the composition may really crystallise or unmix. VASP then calculated the cells in r²SCAN+rVV10 at one k-point, without spin. A cell counts as relaxed if no force is over 0.15 eV/Å. A learned potential proposes how the ions follow a strain or a field, and directions in which it slides are pinned. That can leave one cell's modulus a fifth too high. The moduli are Voigt's averages, an upper bound. Neighbours are counted within 1.32 times the cation's usual distance to its three nearest anions, and their means are over the cations. The mean bond length averages each kind of bond's median. The formation energy is from the elements' crystals and molecules, whose runs had their own cutoff and k-meshes, with no correction. The electrons' responses are plain r²SCAN's. The spectrum is of independent electrons on a finer mesh, with the empty bands raised by HSE06's shift. Tauc's line is fitted where α is 30,000 to 100,000 per cm, and no gap is given where it ends well below the cells' lowest transitions. The index is at 633 nm, from ε∞ in a finite field, with that spectrum's dispersion.", "check_against_measurements": {"summary": "Against measurements on dense films and bulk glasses of oxides and oxynitrides, this method's mean error, and its root-mean-square error in a change, were: density 1% low and 5% (45 cases); Young's modulus 18% low and 21% (29 cases); index 1% high and 3% (34 cases); dielectric constant κ 3% low and 37% (76 cases); Tauc gap 13% low and 23% (31 cases, and 1 with no value). Over amorphous materials of all sorts, they were 1% high and 2% for 50 bond lengths, and 1% high and 13% for 53 coordination numbers. No formation energy or thermal conductivity was compared.", "properties": {"density": {"bar": "met", "least_change_taken_as_resolved": "12%"}, "Young's modulus": {"bar": "missed, with an error in a change of 21% (23% among films), against a bar of 11% and 64% for predicting no change", "least_change_taken_as_resolved": "26%"}, "refractive index": {"bar": "missed, with an error in a change of 4.1% among films, against a bar of 3.5% and 19% for predicting no change", "least_change_taken_as_resolved": "7%"}, "dielectric constant κ": {"bar": "missed, with an error in a change of 37% (45% among films), against a bar of 15% and 90% for predicting no change", "least_change_taken_as_resolved": "57%"}, "Tauc gap": {"bar": "missed, with an error in a change of 23%, against a bar of 9% and 39% for predicting no change", "least_change_taken_as_resolved": "26%"}, "mean bond length": {"bar": "missed, with an error in a change of 2.7% among films, against a bar of 2% and 22% for predicting no change", "least_change_taken_as_resolved": "4%"}, "mean coordination number": {"bar": "missed, with an error in a change of 13% (15% among films), against a bar of 10% and 69% for predicting no change", "least_change_taken_as_resolved": "17%"}}}, "atoms_in_the_cell": {"Al": 2, "Ge": 3, "O": 67, "Si": 29}, "density_g_per_cm3": 2.335, "youngs_modulus_gpa": 69.203, "mean_coordination": 4.0, "mean_bond_length_angstrom": 1.634, "formation_energy_ev_per_atom": -2.872, "static_dielectric_constant": 3.931, "refractive_index": 1.474, "tauc_gap_ev": 7.045, "bulk_modulus_gpa": 38.538, "shear_modulus_gpa": 28.817, "electronic_dielectric_constant": 2.15, "hse06_gap_between_levels_at_gamma_ev": 6.196, "failures": [], "structure_from_the_learned_potential": {"cubic_cell_side_angstrom": 11.574, "positions_angstrom": {"Al": [[0.554, 5.93, 7.918], [4.339, 5.35, 11.154]], "Ge": [[11.067, 1.722, 5.058], [7.877, 5.041, 2.118], [9.011, 9.005, 4.689]], "O": [[0.209, 9.997, 2.801], [6.03, 9.8, 7.383], [3.54, 2.939, 2.526], [10.35, 9.751, 5.546], [10.828, 10.286, 8.046], [9.161, 1.097, 10.578], [10.666, 3.888, 11.468], [3.957, 3.341, 7.655], [1.786, 7.159, 8.251], [11.55, 2.448, 9.471], [5.636, 6.473, 11.398], [4.949, 10.612, 5.23], [6.723, 8.687, 0.69], [2.811, 10.305, 0.027], [10.055, 2.82, 4.232], [6.895, 2.287, 10.533], [4.94, 3.758, 11.269], [4.227, 5.389, 3.181], [6.587, 8.731, 9.634], [0.196, 0.786, 3.803], [3.151, 5.738, 0.76], [0.903, 2.241, 5.986], [8.384, 10.235, 10.859], [10.505, 8.754, 0.899], [1.573, 0.347, 1.714], [10.244, 0.69, 6.233], [11.42, 6.077, 4.188], [1.926, 4.428, 4.006], [11.17, 5.085, 9.108], [1.845, 1.043, 10.811], [2.511, 10.989, 3.995], [8.73, 7.655, 10.851], [11.083, 8.376, 9.881], [9.435, 4.91, 5.6], [5.715, 1.88, 6.582], [7.78, 4.116, 3.617], [3.947, 0.884, 0.888], [2.065, 6.82, 2.886], [7.358, 0.09, 6.02], [9.163, 9.536, 3.051], [2.435, 3.329, 9.761], [7.458, 4.131, 0.705], [9.22, 7.319, 4.885], [0.485, 4.9, 1.908], [11.029, 6.424, 0.0], [9.89, 11.258, 1.237], [4.499, 7.769, 8.195], [1.584, 9.964, 9.305], [11.013, 10.886, 10.539], [1.775, 4.7, 7.522], [9.117, 3.399, 9.395], [3.075, 8.001, 10.346], [4.576, 7.656, 1.964], [5.99, 2.217, 1.563], [6.945, 6.502, 2.194], [9.554, 5.396, 1.906], [11.097, 6.606, 6.723], [7.34, 9.287, 5.126], [8.03, 2.708, 5.86], [4.193, 3.476, 5.019], [3.627, 5.542, 9.365], [4.261, 10.09, 9.351], [1.979, 1.25, 8.219], [3.312, 1.119, 5.916], [7.791, 1.466, 8.232], [1.019, 11.176, 6.352], [4.685, 0.886, 3.484]], "Si": [[3.189, 7.153, 8.955], [1.724, 1.025, 6.667], [7.303, 1.556, 6.705], [10.348, 9.892, 2.016], [7.589, 8.823, 10.898], [6.299, 3.114, 0.212], [2.901, 4.232, 8.51], [10.317, 7.789, 11.189], [8.241, 2.072, 9.68], [6.424, 10.342, 5.929], [5.363, 9.088, 8.657], [10.807, 5.121, 0.921], [4.549, 1.758, 2.094], [10.338, 6.25, 5.387], [1.138, 11.279, 3.109], [11.549, 9.852, 9.428], [9.586, 11.27, 11.207], [4.332, 2.575, 6.314], [2.538, 0.264, 0.446], [1.508, 2.014, 9.598], [1.042, 5.59, 3.257], [3.467, 4.066, 3.685], [3.482, 6.459, 2.151], [10.642, 3.781, 9.835], [3.887, 0.028, 4.568], [2.923, 9.611, 10.16], [8.782, 3.683, 4.812], [5.97, 7.315, 1.152], [10.97, 10.826, 6.551]]}}, "structure_relaxed_by_dft": {"cubic_cell_side_angstrom": 11.536, "positions_angstrom": {"Al": [[0.547, 5.924, 7.893], [4.316, 5.339, 11.11]], "Ge": [[11.011, 1.73, 5.037], [7.849, 5.044, 2.107], [8.962, 8.966, 4.662]], "O": [[0.21, 9.941, 2.798], [6.021, 9.791, 7.371], [3.532, 2.924, 2.513], [10.296, 9.722, 5.518], [10.784, 10.249, 8.018], [9.135, 1.104, 10.551], [10.63, 3.856, 11.433], [3.95, 3.339, 7.628], [1.779, 7.147, 8.216], [11.501, 2.428, 9.421], [5.608, 6.467, 11.359], [4.92, 10.564, 5.221], [6.709, 8.679, 0.691], [2.778, 10.257, 0.047], [10.002, 2.824, 4.193], [6.865, 2.281, 10.49], [4.911, 3.748, 11.242], [4.224, 5.375, 3.153], [6.586, 8.69, 9.599], [0.165, 0.771, 3.793], [3.123, 5.732, 0.748], [0.895, 2.254, 5.957], [8.391, 10.189, 10.815], [10.471, 8.726, 0.884], [1.555, 0.361, 1.715], [10.193, 0.706, 6.229], [11.378, 6.027, 4.197], [1.938, 4.405, 4.019], [11.138, 5.073, 9.084], [1.841, 1.037, 10.771], [2.491, 10.951, 3.987], [8.708, 7.601, 10.82], [11.057, 8.34, 9.841], [9.397, 4.884, 5.612], [5.688, 1.829, 6.581], [7.733, 4.133, 3.611], [3.941, 0.877, 0.878], [2.048, 6.794, 2.891], [7.35, 0.072, 5.971], [9.115, 9.499, 3.026], [2.414, 3.334, 9.729], [7.431, 4.14, 0.689], [9.181, 7.28, 4.844], [0.492, 4.851, 1.921], [11.029, 6.39, 0.009], [9.872, 11.233, 1.242], [4.493, 7.749, 8.163], [1.595, 9.932, 9.258], [11.002, 10.857, 10.506], [1.761, 4.692, 7.482], [9.074, 3.398, 9.354], [3.069, 7.967, 10.319], [4.546, 7.656, 1.956], [5.991, 2.211, 1.563], [6.922, 6.506, 2.189], [9.528, 5.389, 1.898], [11.036, 6.616, 6.72], [7.288, 9.222, 5.097], [7.985, 2.697, 5.837], [4.221, 3.457, 4.996], [3.617, 5.529, 9.332], [4.266, 10.06, 9.348], [1.987, 1.253, 8.183], [3.293, 1.123, 5.881], [7.78, 1.435, 8.199], [1.006, 11.144, 6.319], [4.678, 0.876, 3.473]], "Si": [[3.182, 7.134, 8.92], [1.71, 1.031, 6.634], [7.283, 1.527, 6.675], [10.314, 9.856, 2.008], [7.583, 8.786, 10.862], [6.278, 3.108, 0.211], [2.885, 4.228, 8.475], [10.299, 7.744, 11.148], [8.211, 2.063, 9.64], [6.398, 10.296, 5.902], [5.359, 9.064, 8.634], [10.787, 5.087, 0.926], [4.546, 1.745, 2.084], [10.291, 6.227, 5.384], [1.121, 11.237, 3.101], [11.521, 9.818, 9.391], [9.575, 11.242, 11.174], [4.328, 2.558, 6.296], [2.522, 0.263, 0.452], [1.502, 2.007, 9.561], [1.042, 5.553, 3.268], [3.475, 4.05, 3.674], [3.461, 6.45, 2.14], [10.602, 3.763, 9.797], [3.87, 0.019, 4.549], [2.918, 9.578, 10.138], [8.735, 3.678, 4.796], [5.942, 7.314, 1.149], [10.92, 10.795, 6.524]]}}, "run_times": ["melt and quench on the learned potential PET-MAD-S 1.6 (with VASP's single points, to correct its pressure), 6 runs (98 to 101 atoms): 5,626 to 8,913 s each on 4 vCPUs (AMD EPYC).", "r²SCAN+rVV10 relaxation in VASP, 6 runs (98 to 101 atoms): 393 to 1,511 s each on 16 vCPUs (AMD EPYC, Intel Xeon).", "r²SCAN response to a field in VASP, 4 runs (98 to 101 atoms): 1,288 to 2,755 s each on 16 vCPUs (AMD EPYC).", "r²SCAN+rVV10 force constants in VASP, 4 runs (98 to 101 atoms): 992 to 1,789 s each on 16 vCPUs (AMD EPYC, Intel Xeon).", "r²SCAN+rVV10 elastic constants in VASP, 6 runs (98 to 101 atoms): 1,671 to 3,699 s each on 16 vCPUs (AMD EPYC, Intel Xeon).", "HSE06 levels in VASP, 4 runs (98 to 101 atoms): 184 to 210 s each on 16 vCPUs (AMD EPYC).", "r²SCAN optical spectrum in VASP, 4 runs (98 to 101 atoms): 548 to 1,084 s each on 16 vCPUs (AMD EPYC).", "r²SCAN response to a field in VASP (again, by damped steps, as the Born charges had missed their sum rule), 2 runs (101 atoms): 2,436 to 3,409 s each on 16 vCPUs (AMD EPYC)."]}